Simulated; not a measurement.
{"formula": "Hf2BiAs", "space_group": "P6_3/mmc", "property": "optical response and colour of a metal", "method": {"name": "r²SCAN", "program": "dft", "known_error": "In our tests on 21 metals, its reflectance near 633 nm missed the measured one by 4 percentage points in the median, but by 19 to 28 in copper, TiN and AuAl₂, and in an earlier test by 38 in VN."}, "notes": ["The spectrum is that of independent particles, without local fields or spin–orbit coupling. The free electrons' damping isn't calculated, but taken as 0.1 eV. The transitions between bands are smeared by 0.1 eV, and their lifetimes, which would smooth peaks and dips, are left out.", "A reflectance is a flat surface's at normal incidence, and the colour is that of its mirror reflection in daylight. They and ε are means over polarisations. The film is free-standing and has that mean ε, and the sunlight is AM1.5G. The sphere is far smaller than the wavelength, and a value for a range is a mean over photon energy. The dip is the lowest clear local minimum from 390 to 750 nm, and its place is only rough.", "The lowest plasmon is taken as the first energy at which ε₁ rises through zero with an ε₂ under 2, or under 5 if that zero is sharp. The strongest peak of energy loss can lie far higher. Over 8 eV ε₁ often grazes zero, so the plasmon can be many eV wide, and another zero could have counted. Its energy hasn't been tested against measurement."], "structure": {"cell": {"a": 3.939, "c": 13.335}, "sites": [["Hf", "4f", "1/3", "2/3", 0.603], ["Bi", "2c", "1/3", "2/3", 0.25], ["As", "2a", 0, 0, 0]], "relaxed_in": "r²SCAN", "starting_structure": "a calculated one, made by putting other elements into a structure from the Materials Project or the Crystallography Open Database and relaxing it with the learned potential PET-OMat"}, "values": {"unscreened_plasma_energy_of_free_electrons_eV": 2.42, "least_unscreened_plasma_energy_over_polarisations_eV": 2.18, "polarisation_of_plasmon_and_onset": "across c", "lowest_plasmon_eV": 17.89, "interband_onset_eV": null, "reflectance_percent": {"450 nm": 48, "550 nm": 43, "633 nm": 42, "650 nm": 42}, "permittivity_at_633_nm": {"ε1": 6.9, "ε2": 14}, "dip_in_reflectance": {"wavelength_nm": 630, "reflectance_percent": 42}, "interband_ε2": {"0.5 eV": 57, "0.75 eV": 42, "1 eV": 33, "1.25 eV": 28, "1.5 eV": 21, "2 eV": 14, "3 eV": 19, "5 eV": 10}, "colour_CIELAB": {"L*": 72, "a*": 2, "b*": -4, "C*": 5}, "sunlight_absorbed_by_an_opaque_piece_percent": 48, "daylight_through_a_10_nm_film_percent": 29, "width_of_hyperbolic_range_eV": 0.0, "absorption_of_a_small_sphere_in_water_um2_per_um3": {"400 to 700 nm": 11, "700 to 1350 nm": 6.0}, "mean_interband_ε2_from_800_to_2500_nm": 35}, "ground_state": {"method": "r²SCAN", "program": "dft", "energy_above_hull_meV_per_atom": 0, "magnetic_order": "none"}, "notes_on_the_results": {"notes": ["The free electrons' plasma energy is 2.42 eV (2.5 across c and 2.2 along c). The plasmon is given for light polarised across c, where the crystal conducts best. That polarisation's ε₁ first rises through zero at 0.47 eV, but with an ε₂ of 68 that is too damped to count as a plasmon. The lowest zero that is sharp, or has little loss, is the plasmon at 17.89 eV.", "Up to 8 eV, the mean ε₂ of the transitions between bands has a local peak of 19 at 2.9 eV. For light polarised across c, the ε₂ of the transitions between bands is already over 1 at 0.3 eV, the lowest energy that is looked at, so no onset is given. A clear window, in which it stays under 1 just above the plasmon, is looked for only where the plasmon lies under 5 eV.", "At 633 nm, depending on the polarisation, it reflects 39% across c and 47% along c, a contrast of 9 points by the unrounded values.", "Between 0.5 and 5 eV, a small sphere of it in water absorbs with its most prominent peak at 1.80 eV, where its cross-section for each volume is 11 μm² per μm³ and ε is 1.5 + 12i for the polarisation that absorbs most. By 5 eV that cross-section has risen further, to 48. The sphere's plasmon needs ε₁ near −3.5 and a small ε₂.", "From 3.39 eV to 4.26 eV, ε₁ is negative for one polarisation and positive for another, and that is the widest of several such stretches. But to count as hyperbolic it has to be larger in size than ε₂ in both, and no such range is 0.05 eV wide. Within that stretch it comes nearest at 3.78 eV, where ε is −1.6 + 14i across c and 1.6 + 14i along c."]}, "run_times": {"this_property": ["r²SCAN single point with independent-particle optics (8 atoms, 484 k-points, 155 bands, k·p interpolation between the k-points): 83 s on 4 vCPUs (AMD EPYC)."]}}